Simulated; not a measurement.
{"formula": "CuScHfS4", "space_group": "Imma", "property": "point defect", "of": {"defect": "Mg on Cu's site"}, "method": {"name": "r²SCAN supercell at one k-point, searched from several starting structures in PBEsol, corrected for its size, and set against HSE06's band edges", "program": "VASP 6.6.1, with our DFT code for the band edges and the permittivity, and pydefect 0.10.1 for the correction"}, "notes": ["Only the nearest neighbours are listed, so longer bonds may be left out.", "The remaining notes are on the crystal's structure and ground state.", "r²SCAN puts Cu's and Ag's filled d levels too high, so such a compound's gap is typically 0.6 to 1.1 eV too narrow, and can close."], "caution": "Some of these results are doubtful; see the notes after them.", "values": {"host_band_gap_eV": 0.9, "stable_charges": [1, 0], "further_charges_may_be_stable": true, "transition_levels": [{"charges": "+1/0", "above_valence_band_eV": 0.89, "below_conduction_band_eV": 0.01, "kind": "shallow donor"}], "formation_energy_with_fermi_level_at_valence_band_top_eV": {"+1": -0.81, "0": 0.09}, "formation_energy_with_fermi_level_in_mid_gap_eV": -0.36, "growth_for_these_energies": {"favours_the_defect": "most", "chemical_potentials_from_elements_at_0_K_eV": {"Mg": -2.08, "Cu": 0.0}, "in_equilibrium_with": ["elemental Cu", "solid HfS₂ from the Materials Project", "solid MgSc₂S₄ from the Materials Project"]}}, "structure": {"cell": {"a": 7.343, "b": 7.343, "c": 10.401}, "sites": [["Cu", "4e", 0, 0.25, 0.6202], ["Sc", "4a", 0, 0, 0], ["Hf", "4c", 0.25, 0.25, 0.25], ["S", "8h", 0, 0.0076, 0.2493], ["S", "8i", 0.2442, 0.25, 0.0066]], "relaxed_in": "r²SCAN", "starting_structure": "a calculated one from the Alexandria database"}, "ground_state": {"method": "r²SCAN", "program": "our DFT code", "energy_above_hull_meV_per_atom": 0, "magnetic_order": "none"}, "notes_on_the_results": {"notes": ["Charges from +1 to −1 were calculated, in a supercell of 56 atoms whose images lie 10.4 Å apart. There, at one mean-value k-point, away from Γ, VASP relaxed ten defect structures with PBEsol, and then, with r²SCAN, the best at each charge that the defect held. A relaxation stops, often at its first step in the second functional, once it is predicted to gain under 4 meV more in the first or 8 meV in the second, and that gain is counted. One that runs out of steps may have up to 50 meV left. The size correction (after Kumagai and Oba) uses a static permittivity of 18 to 27 by axis, from our DFT code's perturbation theory with r²SCAN. That functional gives this crystal a direct gap of only 0.18 eV, so the permittivity is a rough one, from a coarse k-mesh that avoids the points of high symmetry.", "Aligned by the mean electrostatic potential, HSE06's valence-band top lies 0.51 eV below r²SCAN's, and its conduction-band bottom 0.19 eV above r²SCAN's, whose gap is 0.20 eV with the supercell's settings. These values leave out spin–orbit coupling, which hardly changes the ground state's gap. Unless it is said below, a deep level stays put while those edges move, so its depth changes by that edge's shift.", "The level (+1/0) is shallow: no deeper state of its electron was found by a search that began in PBEsol, and a hydrogen-like model with a calculated band mass of 0.22 free-electron masses binds it by under 0.01 eV.", "At a charge of +1, it has 4 S at 2.38 to 2.41 Å, where Cu had 4 S at 2.29 to 2.33 Å.", "At a charge of −1 the extra electrons spread widely from each of the search's usual starting structures that settled in PBEsol, whose conduction band lies too low. So four distorted starting structures were relaxed again at a k-point where that band lies 0.60 eV higher. None gave a settled structure with those electrons localised in the gap. A DX centre isn't ruled out.", "With the Fermi level less than 0.81 eV above the valence-band top its energy is below zero, so it would form until it had pushed the Fermi level back."], "on_the_method": {"known_error": "Twenty donors' levels were 0.15 eV from measured ones on average, but the seven deeper than 0.1 eV were 0.4 off and the worst 1.4; formation energies were 0.5 eV off for Schottky and Frenkel pairs, nearly all in halides, and a like calculation of neutral oxygen vacancies was 0.8 eV off."}}, "run_times": {"this_property": ["Our DFT code, r²SCAN single point (14 atoms, 3×3×3 k-mesh): 8 s on 4 vCPUs (Intel Xeon).", "Our DFT code, HSE06 single point, 2 runs (14 atoms, 4×4×4 k-mesh): 56 to 70 s each on 16 vCPUs (Intel Xeon).", "Our DFT code, HSE06 single point with band energies (14 atoms, 4×4×4 k-mesh, bands at 4 k-points): 2.4 min on 16 vCPUs (Intel Xeon).", "Our DFT code, r²SCAN single point with band energies (14 atoms, 4×4×4 k-mesh, bands at 4 k-points): 14 s on 4 vCPUs (Intel Xeon).", "Our DFT code, r²SCAN DFPT permittivity and Born charges with their ground state (14 atoms, 3×3×3 k-mesh): 2.5 min on 16 vCPUs (Intel Xeon).", "Our DFT code, r²SCAN DFPT Γ-point phonons with their ground state (14 atoms, 3×3×3 k-mesh): 11 min on 16 vCPUs (Intel Xeon).", "pydefect, finite-size charge corrections, 9 runs: 1 to 2 s each on 4 vCPUs (AMD EPYC), summing to 11 s.", "Its runs, timed or not, include those on the perfect crystal, and any on an element, but not those behind its hull of competing phases."]}}